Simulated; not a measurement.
{"formula": "Nb3GeB", "space_group": "Cmcm", "property": "electric field gradients and quadrupole couplings", "method": {"name": "r²SCAN", "program": "dft", "known_error": "In our tests on 74 crystals, 83 quadrupole couplings of various elements lay typically 10% from the measured ones, and within 25% four times in five, though small ones can be far off."}, "notes": ["The gradients are for atoms at rest. Vzz is the tensor's principal value of largest size. A coupling is the size of eQVzz/h, for the isotope's tabulated quadrupole moment Q (Stone, IAEA, INDC(NDS)-0833, 2021). A site's number counts its element's sites in the structure's order."], "caution": "Some of these results are doubtful; see the notes after them.", "structure": {"cell": {"a": 3.423, "b": 10.44, "c": 8.54}, "sites": [["Nb", "4c", 0, 0.053, 0.25], ["Nb", "8f", 0, 0.3628, 0.0567], ["Ge", "4c", 0, 0.7456, 0.25], ["B", "4a", 0, 0, 0]], "relaxed_in": "r²SCAN", "starting_structure": "a calculated one from the Open Quantum Materials Database"}, "values": {"sites": {"Nb1": {"Vzz_1e21_V_per_m2": -13.5, "asymmetry": 0.62, "isotope": "93Nb", "quadrupole_coupling_size_MHz": 104, "highest_NQR_line_MHz": 16.8}, "Nb2": {"Vzz_1e21_V_per_m2": 5.26, "asymmetry": 0.39, "isotope": "93Nb", "quadrupole_coupling_size_MHz": 40.7, "highest_NQR_line_MHz": 6.7}, "Ge": {"Vzz_1e21_V_per_m2": 1.63, "asymmetry": 0.24, "isotope": "73Ge", "quadrupole_coupling_size_MHz": 7.73, "highest_NQR_line_MHz": 1.28}, "B": {"Vzz_1e21_V_per_m2": -0.25, "asymmetry": 0.41, "Vzz_axis": "along c", "isotope": "11B", "quadrupole_coupling_size_MHz": 0.249, "highest_NQR_line_MHz": 0.128}}}, "ground_state": {"method": "r²SCAN", "program": "dft", "energy_above_hull_meV_per_atom": 77, "magnetic_order": "none"}, "notes_on_the_results": {"notes": ["By Löwdin's projections, B's p orbital along the axis of Vzz holds 0.90 electrons, and the two across it 0.88 each on average. These counts move charge from anions to cations, so they compare only between sites with like neighbours, and to about 0.03 electron. In our tests an imbalance of under 0.2 electron followed the gradient poorly.", "At Nb1, Nb2 and Ge, a coarser mesh of k-points may change the gradient by up to a quarter, or by 0.04 × 10²¹ V/m² where it is small."]}, "run_times": {"this_property": ["r²SCAN single point with electric field gradients, 2 runs (10 atoms): 11 s (1,280 k-points) and 16 s (2,592 k-points) on 16 vCPUs (AMD EPYC).", "r²SCAN single point (10 atoms, 576 k-points): 28 s on 4 vCPUs (AMD EPYC).", "Together these used 9.1 vCPU-minutes."]}}